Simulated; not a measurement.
{"material": "amorphous SiO₂/largely crystalline HfO₂ with an oxide layer of Ba, at 10.9×10¹⁴ cations/cm²", "family": "thinner and thicker dipole layers between amorphous silica and largely crystalline hafnia", "design": {"dopant": "Ba", "codopant": null, "share": 50, "cations": 12}, "added_cations_1e14_per_cm2": {"Ba": 10.88}, "method": "Learned potentials made this structure. NEP89 quenched the two films, and PET-MAD relaxed them, and then, with every mass set to 25 u, melted the middle of the stack at 5000 K, held it at 3200 K for 4.5 ps, cooled it to 1400 K in 9 ps and then to 100 K, and relaxed it. r²SCAN at 500 eV (PAW, Γ point, dipole correction) then relaxed it for up to 12 steps, towards 0.12 eV/Å. Atoms tagged 0 stayed where the potentials put them, and those tagged 2 moved as one body. The undoped stacks' and crystalline oxides' values were calculated beforehand in the DFT code, with the same PAW files. A threshold shift is the vacuum step of a blank, which is the same stack with a layer of HfO₂, less this stack's. The blank's layer has as many cations as this one. What HSE06 adds to the blank is taken from a blank with eight. No cell was tested for whether bonds still join the silica to the hafnia.", "check_against_measurements": "At this dose the method failed its check. With La, Al and Y, mean shifts from the blank were 0.37 V off, where predicting no shift gives 0.29, though the three came out in the measured order. From the stack with no layer, which wasn't the check's zero, they were 0.20 V off. The measured values were interpolated or scaled from other doses, and the other elements and quantities are unchecked at this one. No measured shift was compared for Ba.", "limits": "There is no silicon channel, gate metal or fixed charge, and the layer was put at the interface by hand. The potentials have no explicit long-range electrostatics. PET-MAD's energies favour large dipoles more than r²SCAN's do, so it probably exaggerates differences between layers. The slab's free faces can set its gap. The melt's height is fixed by an assumed volume for each oxide, which the added thickness mostly repeats.", "note": "This is one small glass. Its step scatters from glass to glass by 0.6 to 1.2 V, depending on the layer, so only the mean of many is a prediction. A state's shares are as the DFT code divides it among the atoms, and another division would give other shares.", "zero_of_the_shifts": "The blank only adds HfO₂ to HfO₂, which should shift nothing, yet its vacuum step lies 0.41 ± 0.05 V from that of the stack with no layer, for an unknown cause. So the zero of these shifts is unsure by about that much, and those from the blank were mostly more negative than the measured ones.", "threshold_shift_of_all_cells_V": {"mean": -1.905, "standard_error": 0.092, "cells": 128, "mean_from_the_stack_with_no_layer": -1.495}, "r2SCAN": {"vacuum_step_hafnia_less_silica_eV": -0.583, "slab_gap_eV": 4.132, "highest_filled_state_shares": {"O": 0.87, "Si": 0.0, "Hf": 0.0, "Ba": 0.12}, "lowest_empty_state_shares": {"O": 0.58, "Si": 0.04, "Hf": 0.09, "Ba": 0.29}, "threshold_shift_V": -1.696, "largest_force_left_eV_per_angstrom": 0.754, "dopants": {"Ba": {"effective_coordination_number": 5.37, "oxygen_bond_angstrom": 2.678, "share_of_its_oxygens_on_Si": 0.62, "share_of_its_oxygens_on_Hf": 0.45}}, "Si_O_Si_bridges": 39, "oxygens_on_one_Si": 18, "O_O_bonds": 0}, "structure_from_the_learned_potentials": {"cell_angstrom": [10.5, 10.5, 32.0], "elements": "O O O Si O O Si O O Si Si Si O O Si Si O Si O Si O Si Si Si O O Si O Si O O O Si Si O O Si O O Si O O Si O O O O O O O O O O Si O Si Si O O Si O O O O O O O O Si O O O O Hf Hf O O O O O O O O Hf Hf O O Hf O O O Hf O O O O Hf Hf O O O O Hf O Hf O O O Hf O Hf Hf O O O O O Hf Hf Hf O O O Hf Hf O O Hf O Hf O O O Hf O Hf O O O O Hf O Hf O Ba O O O Ba O O O O Ba Ba O Ba Ba O Ba Ba O O Ba Ba Ba Ba O", "tags": "011011110011110001000010000011011101011110111101000011001110011110001010212112212221211212111111112222111222212212111221122122111222221121122211111111111111111111111111", "positions_angstrom": [[9.99, 1.163, 5.663], [6.886, 1.102, 11.176], [7.991, 0.581, 17.132], [6.334, 0.602, 7.453], [10.154, 8.197, 9.62], [9.458, 2.347, 15.756], [8.121, 2.195, 16.64], [0.619, 9.223, 11.706], [8.33, 4.993, 8.155], [7.31, 4.896, 9.419], [0.078, 1.587, 9.483], [4.459, 8.854, 10.139], [8.366, 9.481, 10.971], [4.774, 10.459, 10.206], [10.016, 8.405, 8.043], [2.273, 7.023, 7.273], [2.165, 5.665, 6.375], [6.875, 5.126, 11.719], [5.89, 4.426, 8.739], [10.462, 2.546, 6.452], [2.137, 4.033, 8.444], [7.879, 7.685, 6.229], [3.221, 7.065, 15.878], [8.198, 4.75, 6.538], [9.816, 9.944, 7.543], [5.176, 10.099, 6.901], [4.969, 8.501, 7.123], [7.59, 0.715, 6.434], [4.135, 3.77, 11.982], [7.13, 6.183, 10.431], [8.616, 7.689, 7.667], [4.635, 2.356, 11.355], [0.885, 1.908, 12.231], [9.722, 8.52, 11.143], [2.608, 6.528, 8.798], [7.634, 3.923, 10.745], [9.007, 10.452, 6.218], [2.665, 5.591, 16.32], [4.838, 6.95, 15.417], [7.832, 0.29, 10.156], [2.124, 0.796, 11.904], [3.49, 7.952, 6.678], [7.258, 10.022, 16.079], [9.351, 7.461, 12.249], [9.065, 1.221, 9.835], [0.972, 5.709, 10.488], [8.546, 9.016, 5.466], [7.588, 5.294, 13.102], [6.987, 0.029, 8.818], [0.841, 7.789, 7.322], [8.214, 6.169, 5.696], [1.482, 3.083, 6.091], [4.948, 7.991, 11.38], [5.268, 0.87, 11.451], [6.249, 7.796, 6.385], [5.566, 3.624, 7.34], [2.19, 5.151, 9.648], [3.521, 7.871, 17.305], [1.068, 0.296, 9.546], [2.477, 4.132, 6.859], [10.492, 2.224, 8.035], [5.313, 4.908, 11.89], [5.211, 0.143, 12.857], [2.796, 8.975, 10.383], [7.632, 8.487, 16.532], [5.664, 2.043, 7.653], [4.088, 3.887, 6.712], [4.992, 8.235, 8.712], [1.718, 10.092, 10.854], [6.736, 4.058, 6.292], [3.139, 4.51, 10.869], [9.41, 3.754, 6.108], [3.489, 0.424, 24.52], [8.392, 0.349, 22.272], [2.076, 5.68, 25.005], [5.65, 8.667, 19.004], [2.163, 9.296, 22.844], [8.697, 2.182, 26.485], [8.699, 9.178, 26.486], [2.331, 5.814, 22.839], [0.961, 0.431, 24.72], [6.212, 3.932, 24.72], [0.639, 9.181, 26.532], [5.711, 7.861, 17.168], [9.993, 0.43, 26.112], [8.023, 4.331, 20.737], [0.347, 3.433, 21.731], [2.077, 9.18, 25.006], [9.849, 8.36, 21.328], [8.698, 5.682, 26.487], [5.782, 4.453, 19.483], [9.092, 4.012, 22.43], [2.473, 3.794, 20.086], [4.453, 4.109, 21.762], [7.346, 5.554, 22.93], [2.322, 0.481, 20.655], [3.294, 7.584, 22.348], [6.042, 5.224, 21.388], [8.74, 7.425, 24.528], [3.447, 9.178, 26.478], [8.741, 0.426, 24.529], [0.638, 2.181, 26.533], [4.356, 3.033, 19.772], [4.957, 6.882, 21.457], [7.915, 4.98, 18.793], [6.213, 0.433, 24.72], [3.487, 3.928, 24.522], [0.959, 3.93, 24.717], [4.74, 7.43, 26.107], [7.866, 2.206, 22.791], [7.329, 9.181, 25.013], [2.075, 2.181, 25.005], [7.515, 9.027, 22.878], [5.886, 2.181, 26.533], [4.024, 2.499, 17.921], [2.016, 0.822, 15.883], [10.148, 0.518, 21.488], [4.74, 0.429, 26.106], [9.993, 3.93, 26.111], [0.99, 9.436, 20.954], [0.682, 9.61, 19.003], [0.962, 7.43, 24.719], [6.214, 7.432, 24.722], [2.354, 3.949, 22.127], [4.74, 3.93, 26.106], [5.887, 5.68, 26.534], [6.678, 6.148, 17.631], [6.158, 8.73, 20.922], [7.417, 7.07, 20.737], [7.327, 2.182, 25.012], [3.445, 2.178, 26.476], [3.447, 5.682, 26.477], [0.64, 5.679, 26.532], [9.992, 7.43, 26.111], [7.813, 10.251, 14.593], [8.7, 7.221, 22.405], [3.489, 7.426, 24.521], [2.446, 2.135, 22.921], [2.256, 7.809, 20.682], [8.738, 3.929, 24.529], [7.328, 5.681, 25.014], [5.887, 9.183, 26.533], [3.536, 0.546, 22.22], [4.738, 1.466, 20.916], [1.661, 6.212, 18.825], [6.787, 2.473, 15.753], [10.171, 1.062, 12.836], [1.158, 3.188, 13.134], [9.996, 4.919, 12.115], [8.218, 3.196, 17.94], [7.424, 10.26, 20.625], [2.315, 7.813, 14.779], [9.96, 5.77, 22.592], [5.168, 4.392, 16.266], [1.357, 3.248, 15.62], [3.829, 3.641, 13.545], [7.954, 2.08, 13.436], [0.35, 9.891, 14.77], [4.635, 9.308, 22.099], [0.287, 2.06, 19.615], [6.86, 8.231, 13.13], [9.593, 5.908, 18.606], [0.533, 2.552, 10.714], [8.864, 8.618, 18.825], [2.848, 6.971, 12.371], [3.178, 10.354, 18.132], [4.285, 1.193, 14.874], [5.628, 9.88, 16.282]]}, "structure_after_r2SCAN": {"cell_angstrom": [10.5, 10.5, 32.0], "elements": "O O O Si O O Si O O Si Si Si O O Si Si O Si O Si O Si Si Si O O Si O Si O O O Si Si O O Si O O Si O O Si O O O O O O O O O O Si O Si Si O O Si O O O O O O O O Si O O O O Hf Hf O O O O O O O O Hf Hf O O Hf O O O Hf O O O O Hf Hf O O O O Hf O Hf O O O Hf O Hf Hf O O O O O Hf Hf Hf O O O Hf Hf O O Hf O Hf O O O Hf O Hf O O O O Hf O Hf O Ba O O O Ba O O O O Ba Ba O Ba Ba O Ba Ba O O Ba Ba Ba Ba O", "tags": "011011110011110001000010000011011101011110111101000011001110011110001010212112212221211212111111112222111222212212111221122122111222221121122211111111111111111111111111", "positions_angstrom": [[9.99, 1.163, 5.663], [6.814, 1.081, 11.166], [6.946, 0.652, 17.036], [6.334, 0.602, 7.453], [10.15, 8.149, 9.618], [8.692, 2.36, 15.985], [7.18, 2.25, 16.53], [0.569, 9.196, 11.688], [8.33, 4.993, 8.155], [7.31, 4.896, 9.419], [0.044, 1.662, 9.522], [4.428, 8.961, 10.074], [8.361, 9.525, 10.887], [4.686, 10.582, 10.066], [10.016, 8.405, 8.043], [2.273, 7.023, 7.273], [2.165, 5.665, 6.375], [7.136, 5.045, 11.724], [5.89, 4.426, 8.739], [10.462, 2.546, 6.452], [2.137, 4.033, 8.444], [7.879, 7.685, 6.229], [2.314, 6.925, 15.537], [8.198, 4.75, 6.538], [9.816, 9.944, 7.543], [5.176, 10.099, 6.901], [4.969, 8.501, 7.123], [7.59, 0.715, 6.434], [4.229, 3.923, 11.892], [7.225, 6.167, 10.469], [8.616, 7.689, 7.667], [4.627, 2.44, 11.363], [0.687, 1.882, 12.285], [9.67, 8.542, 11.108], [2.608, 6.528, 8.798], [7.644, 3.846, 10.66], [9.007, 10.452, 6.218], [1.799, 5.487, 16.061], [3.937, 6.894, 15.093], [7.822, 0.356, 10.14], [1.978, 0.779, 11.992], [3.49, 7.952, 6.678], [6.442, 10.101, 15.836], [9.218, 7.586, 12.275], [9.004, 1.343, 9.815], [1.057, 5.558, 10.674], [8.546, 9.016, 5.466], [7.957, 5.085, 13.066], [6.987, 0.029, 8.818], [0.841, 7.789, 7.322], [8.214, 6.169, 5.696], [1.482, 3.083, 6.091], [5.004, 8.123, 11.288], [5.187, 0.916, 11.374], [6.249, 7.796, 6.385], [5.566, 3.624, 7.34], [2.215, 5.156, 9.652], [2.495, 7.913, 16.837], [1.0, 0.331, 9.585], [2.477, 4.132, 6.859], [10.492, 2.224, 8.035], [5.566, 4.879, 12.061], [4.978, 0.152, 12.735], [2.776, 9.039, 10.393], [6.713, 8.536, 16.281], [5.664, 2.043, 7.653], [4.088, 3.887, 6.712], [4.992, 8.235, 8.712], [1.656, 10.107, 10.876], [6.736, 4.058, 6.292], [3.439, 4.689, 10.677], [9.41, 3.754, 6.108], [2.254, 0.455, 24.22], [7.209, 0.357, 21.95], [0.841, 5.712, 24.705], [4.525, 8.701, 18.654], [0.956, 9.33, 22.529], [7.462, 2.213, 26.184], [7.464, 9.209, 26.186], [1.131, 5.85, 22.546], [-0.274, 0.462, 24.42], [4.977, 3.964, 24.42], [-0.596, 9.213, 26.232], [4.73, 7.96, 16.793], [8.758, 0.462, 25.812], [6.84, 4.369, 20.477], [-0.848, 3.483, 21.437], [0.842, 9.212, 24.705], [8.647, 8.449, 21.137], [7.463, 5.714, 26.187], [4.602, 4.556, 19.168], [7.901, 4.037, 22.158], [1.277, 3.854, 19.766], [3.26, 4.16, 21.443], [6.125, 5.591, 22.638], [1.069, 0.494, 20.326], [2.122, 7.616, 22.078], [4.857, 5.264, 21.084], [7.505, 7.456, 24.227], [2.212, 9.21, 26.178], [7.506, 0.457, 24.229], [-0.596, 2.213, 26.233], [3.168, 3.139, 19.462], [3.802, 6.936, 21.205], [6.804, 5.141, 18.585], [4.978, 0.464, 24.419], [2.253, 3.959, 24.222], [-0.275, 3.962, 24.417], [3.506, 7.462, 25.807], [6.685, 2.212, 22.465], [6.094, 9.213, 24.712], [0.84, 2.213, 24.704], [6.261, 9.036, 22.557], [4.652, 2.212, 26.233], [2.861, 2.585, 17.604], [1.386, 0.54, 15.646], [8.904, 0.523, 21.023], [3.505, 0.461, 25.805], [8.758, 3.961, 25.811], [-0.169, 9.409, 20.626], [-0.359, 9.275, 18.665], [-0.273, 7.461, 24.419], [4.979, 7.464, 24.422], [1.159, 4.004, 21.821], [3.506, 3.962, 25.806], [4.652, 5.712, 26.234], [5.638, 6.28, 17.348], [4.961, 8.747, 20.624], [6.253, 7.072, 20.388], [6.092, 2.213, 24.712], [2.211, 2.21, 26.175], [2.212, 5.713, 26.176], [-0.595, 5.711, 26.231], [8.758, 7.461, 25.811], [7.328, 10.321, 14.521], [7.489, 7.246, 22.124], [2.255, 7.458, 24.22], [1.23, 2.181, 22.609], [1.088, 7.766, 20.425], [7.503, 3.96, 24.229], [6.093, 5.713, 24.714], [4.652, 9.214, 26.233], [2.283, 0.597, 21.897], [3.457, 1.526, 20.562], [0.524, 6.423, 18.411], [6.049, 2.496, 15.401], [9.904, 1.027, 12.709], [1.006, 2.984, 13.381], [10.494, 5.396, 12.839], [7.006, 3.332, 17.736], [6.174, 10.309, 20.34], [1.431, 7.423, 14.275], [8.74, 5.804, 22.35], [4.358, 4.363, 16.033], [0.691, 2.909, 15.928], [3.61, 3.959, 13.36], [7.735, 2.21, 13.402], [-0.207, 9.632, 14.478], [3.409, 9.373, 21.724], [-0.907, 2.179, 19.323], [6.781, 8.307, 13.007], [8.492, 6.012, 18.383], [0.52, 2.583, 10.777], [7.704, 8.714, 18.62], [3.092, 6.94, 12.32], [2.3, 10.351, 17.954], [3.544, 1.317, 14.383], [4.79, 9.949, 15.843]]}, "run_times": ["melt and quench of 2 cells with the learned potential PET-MAD, 64 runs (168 atoms): 2,013 to 5,289 s each on 4 vCPUs (AMD EPYC, Intel Xeon).", "r²SCAN relaxation, 127 runs (168 atoms): 137 to 1,746 s each on 16 vCPUs (AMD EPYC, Intel Xeon).", "HSE06 single point, 4 runs (168 atoms): 495 to 1,125 s each on 16 vCPUs (AMD EPYC, Intel Xeon).", "r²SCAN relaxation (168 atoms): 643 s on 16 vCPUs (AMD EPYC)."]}